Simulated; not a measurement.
{"subject": "Diffusion of one Ni adatom on Ta(110) under 3% of biaxial compression", "series": ["Adatoms on Ta(110) under 3% of biaxial compression, in which the adatom changes", "Ni adatoms on Ta(110), under strain, in which the biaxial strain changes"], "substrate": "The cell has Ta₆₄ and one adatom, in 11.07 × 11.07 Å at 109°, and is 22.5 Å high. It was cut from the bcc crystal (a = 3.294 Å in r²SCAN+rVV10), with close-packed rows along x, and its lowest 32 atoms are held. The clean slab was relaxed in each semilocal method, also from one random shake, which found nothing lower by over 0.02 eV. No other reconstruction was tried, whatever the real face does.", "method": {"r²SCAN+rVV10": "Plane-wave PAW in the DFT code, with a cutoff of 510 eV (the middle of a smooth one), 3 × 3 k-points centred on Γ, Gaussian smearing of 0.15 eV extrapolated to zero, and a dipole correction. Sites and saddles were run without spin, unless a test of each found a lower magnetic state. Each site and saddle is converged to 0.03 eV/Å on DFT's own forces, and each saddle's DFT curvature along its path is negative or nearly zero, unless a doubt says otherwise. Forces had an SCF tolerance of 1e-6 eV an atom, which is looser than the default. Each energy had the default, and the program's search for lower electronic states.", "PBEsol": "Converged in the same way at its own lattice constant (-0.4%), with a cutoff of 420 eV. Its points began at r²SCAN+rVV10's, and it had no search of its own for other sites or paths.", "RPBE": "Converged in the same way at its own lattice constant (+1.4%), with a cutoff of 420 eV. Its points began at r²SCAN+rVV10's, and it had no search of its own for other sites or paths.", "search": "The learned potential PET-OMat-S v1.0.0, corrected to this case's 10 r²SCAN+rVV10 points, proposed the structures. From 6 unlike places it found 1 site and traced 2 paths between sites, and 1 exchange with one surface atom, of which DFT followed the lowest if it came within about 0.6 eV of the hops. Every energy here is DFT's, but which sites a saddle joins, and the stability of each point in other directions, rest on that corrected potential. An exchange that DFT didn't follow can still end far below the adatom's lowest site.", "left_out": "The energies have no zero-point or thermal part, and no spin–orbit coupling. The cell is neutral, and the surface has no defects but those named."}, "known_errors": ["No measurement on a strained, capped, alloyed or partly covered metal was compared. Against 87 measured barriers on flat faces, mostly of metals, r²SCAN+rVV10's median error is 26% (0.08 eV), more often too high than too low, which misses our mark of 20%. Between cases that share an adatom or a substrate and differ by over 0.1 eV, it has the right order in 169 of 186 pairs, with a mean error of 47% of the mean difference. The measurements have errors too, and those of different laboratories sometimes differ severalfold. On the 67 that all three have, the median errors are 25% in r²SCAN+rVV10, 26% in PBEsol and 19% in RPBE.", "Against 26 measured adsorption energies of metal atoms, nearly all on metals, r²SCAN+rVV10's median error is 26% (0.53 eV; always guessing the measured median gives 15%), and it binds too strongly in 21. That misses our mark of 10%.", "A harder search from other starts, begun on another potential, was made for 24 random cases of this sort. It changed none of 31 barriers by over 0.03 eV, and 2 more had a value in only one of the searches. Rearranged structures are only met by chance, and it met one over 0.1 eV below the usual search's lowest in 1 of those cases. In one its lowest site was 1.6 eV (20%) higher.", "In 15 random cases on flat metals, two more layers with a finer k-mesh and more vacuum changed barriers by a mean of 0.01 eV (2% of their mean size) and at most 0.03 eV, and adsorption energies by a mean of 0.04 eV (1% or less of their mean size) and at most 0.14 eV. In 1 case the larger cell gave no barrier. In one more the two cells' lowest sites were unlike structures, 2.8 eV apart.", "In 11 random cases on flat metals, a wider cell changed barriers by a mean of 0.01 eV (3% of their mean size) and at most 0.07 eV, and adsorption energies by a mean of 0.04 eV (1% of their mean size) and at most 0.11 eV. In one more the two cells' lowest sites were unlike structures, 1.1 eV apart."], "meanings": "An adsorption energy is from the clean slab and the free atom, and is negative where the atom binds. A barrier for hopping is the highest saddle on the lowest route that was found from the adatom's lowest site to a copy of it, less that site's energy. A structure counts as rearranged, and not as a site, if an atom of the slab has left its place, or if the adatom lies over 2 Å below where it would touch the slab from above (by covalent radii).", "energies_eV": {"barrier for hopping, in the easiest direction": {"r²SCAN+rVV10": 0.468, "PBEsol": 0.472, "RPBE": 0.443}, "adsorption energy": {"r²SCAN+rVV10": -4.989, "PBEsol": -5.581, "RPBE": -4.577}}, "agreement_between_methods": ["The barrier for hopping spans 0.029 eV among these 3 methods, or 6% of their mean size.", "The adsorption energy spans 1.004 eV among these 3 methods, or 20% of their mean size.", "They agree on the sign of each energy that more than one of them gives."], "rates_per_second": {"about": "At 25, 100, 250 and 400 °C, for crossing one copy of that saddle from the site that its barrier counts from, by transition-state theory with no tunnelling or recrossing. Every method takes r²SCAN+rVV10's prefactors, which treat the adatom alone, on a held slab, as a quantum harmonic oscillator. The prefactors haven't been checked against measurements, and an error of 0.1 eV in a barrier changes a rate 49-fold at 25 °C and 5.6-fold at 400 °C.", "hopping, in the easiest direction": {"prefactor": "1.9e12, 1.9e12, 1.9e12, 1.9e12 (from vibrations of 1.9, 4.4 and 6.9 THz at the site, and 4.2 and 7.1 THz across the saddle)", "r²SCAN+rVV10": "2.3e4, 9.0e5, 5.8e7, 5.9e8", "PBEsol": "2.0e4, 7.9e5, 5.3e7, 5.5e8", "RPBE": "6.1e4, 1.9e6, 1.0e8, 9.0e8", "fastest_over_slowest": "3.1, 2.5, 1.9, 1.6"}}, "routes_in_r²SCAN+rVV10": {"barrier for hopping, in the easiest direction": "Routes of this height span the whole plane. On the corrected potential one of them has 1 move, of 2.8 Å, and advances by (-2.8, 0.0) Å."}, "sites_and_saddles_in_r²SCAN+rVV10": {"lowest site": {"place": "a long bridge (the lattice's own site)", "nearest_neighbours_A": "2 Ta at 2.43, 2 Ta at 2.79", "height_over_the_clean_slab's_outermost_atom_A": 1.76, "most_displaced_atom_of_the_slab": "Ta, by 0.07 Å", "adatom's_Bader_charge_e": -0.63, "adatom's_Hirshfeld_moment_muB": 0.0, "change_in_the_work_function_eV": -0.22, "atoms_around_the_adatom_A": "Ni 0.00 0.00 0.00; Ta 0.95 1.35 -1.77; Ta -0.96 -1.35 -1.77; Ta 1.80 -1.27 -1.71; Ta -1.81 1.28 -1.71; Ta 0.00 0.00 -4.12"}, "saddle of the hop": {"energy_over_the_lowest_site_eV": 0.468, "place": "a short bridge", "nearest_neighbours_A": "2 Ta at 2.37", "height_over_the_clean_slab's_outermost_atom_A": 1.81, "most_displaced_atom_of_the_slab": "Ta, by 0.11 Å", "adatom's_Bader_charge_e": -0.59, "adatom's_Hirshfeld_moment_muB": 0.0, "change_in_the_work_function_eV": -0.23, "adatom's_rough_share_of_the_motion_along_the_path": 0.96, "atoms_around_the_adatom_A": "Ni 0.00 0.00 0.00; Ta -1.46 0.00 -1.86; Ta 1.46 0.00 -1.86; Ta 0.44 2.54 -1.72; Ta -0.44 -2.54 -1.72; Ta 2.34 -2.63 -1.78; Ta -2.34 2.63 -1.78"}}, "clean_surface": {"work_function_eV": {"r²SCAN+rVV10": 5.13, "PBEsol": 4.97, "RPBE": 4.76}, "top_layer's_d_band_centre_from_the_Fermi_level_eV": {"r²SCAN+rVV10": {"Ta": 1.27}}}, "free_atom": {"moment_muB": {"r²SCAN+rVV10": 2.0, "PBEsol": 2.0, "RPBE": 2.0}}, "run_times": ["r²SCAN+rVV10 relaxation of a bulk metal in the DFT code (1 atoms): 12 s on 8 vCPUs (AMD EPYC).", "r²SCAN+rVV10 relaxation of a clean slab (64 atoms): 727 s on 16 vCPUs (AMD EPYC).", "search for sites and paths on the learned potential PET-OMat-S v1.0.0 (65 atoms): 90 s on 8 vCPUs (Intel Xeon).", "r²SCAN+rVV10 single points that steer the search in the DFT code, 3 runs (65 atoms): 20 to 35 s each on one H100.", "search for sites and paths on the learned potential PET-OMat-S v1.0.0, corrected to the DFT points so far, 2 runs (65 atoms): 117 to 150 s each on 8 vCPUs (Intel Xeon).", "r²SCAN+rVV10 points that settle a minimum, and its search for lower states, in the DFT code (65 atoms): 55 s on one H100.", "r²SCAN+rVV10 points that settle a saddle, and its search for lower states, in the DFT code (65 atoms): 66 s on one H100.", "r²SCAN+rVV10 single point of a clean slab, with the search for lower states, in the DFT code (64 atoms): 1,093 s on 16 vCPUs (Intel Xeon).", "r²SCAN+rVV10 states of a free atom in the DFT code (1 atoms): 150 s on 8 vCPUs (AMD EPYC).", "r²SCAN+rVV10 single points for the adatom's vibrations in the DFT code, 2 runs (65 atoms): 32 to 33 s each on one H100.", "PBEsol relaxation of a bulk metal in the DFT code (1 atoms): 8 s on 8 vCPUs (AMD EPYC).", "PBEsol relaxation of a clean slab, 2 runs (64 atoms): 57 to 420 s each on 16 vCPUs (AMD EPYC, AMD EPYC 9755).", "PBEsol single point of a clean slab, with the search for lower states, in the DFT code (64 atoms): 898 s on 16 vCPUs (AMD EPYC 9755).", "PBEsol states of a free atom in the DFT code (1 atoms): 58 s on 8 vCPUs (AMD EPYC).", "PBEsol points that settle a minimum, and its search for lower states, in the DFT code (65 atoms): 61 s on one H100.", "PBEsol points that settle a saddle, and its search for lower states, in the DFT code (65 atoms): 35 s on one H100.", "RPBE relaxation of a bulk metal in the DFT code (1 atoms): 9 s on 8 vCPUs (AMD EPYC).", "RPBE relaxation of a clean slab, 2 runs (64 atoms): 37 to 647 s each on 16 vCPUs (AMD EPYC, Intel Xeon).", "RPBE single point of a clean slab, with the search for lower states, in the DFT code (64 atoms): 1,625 s on 16 vCPUs (Intel Xeon).", "RPBE states of a free atom in the DFT code (1 atoms): 18 s on 8 vCPUs (AMD EPYC).", "RPBE points that settle a minimum, and its search for lower states, in the DFT code (65 atoms): 40 s on one H100.", "RPBE points that settle a saddle, and its search for lower states, in the DFT code (65 atoms): 50 s on one H100."]}